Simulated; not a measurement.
{"formula": "TiGe", "space_group": "Pnma", "property": "surface energy and work function", "of": {"face": "(2 1 0)", "termination": "Ge, with Ti at 0.11 Å beneath it as cut"}, "method": {"name": "r²SCAN on a slab", "program": "dft", "known_error": "In our r²SCAN tests, work functions were 0.2 eV too low on average and up to 0.7 (37 faces of 16 crystals), and five elements' mean surface energies within 21% of measurement; compounds' are untested."}, "notes": ["The surface stress is rough: in our test on one face of a metal, it went from 0.8 to 1.9 N/m with the mesh and the thickness.", "The cut breaks 23.4 Ti–Ge (2.61 to 2.91 Å), 11.7 Ti–Ti (3.31 Å) and 3.9 Ge–Ge (2.57 Å) bonds per nm², for the two new faces together.", "The slab is bare and stoichiometric. A learned potential (PET-OMat) chose its cut and starting positions, from which r²SCAN relaxed it. A reconstruction may have been missed, and no other thickness was tried."], "structure": {"cell": {"a": 6.689, "b": 3.732, "c": 5.108}, "sites": [["Ti", "4c", 0.1772, 0.25, 0.1341], ["Ge", "4c", 0.0503, 0.25, 0.6594]], "relaxed_in": "r²SCAN", "starting_structure": "a calculated one, made by putting other elements into a structure from the Materials Project or the Crystallography Open Database and relaxing it with the learned potential PET-OMat", "slab": {"atoms": 40, "thickness_A": 12.5, "surface_cell": {"a": 5.11, "b": 10.02, "gamma": 90.0}}}, "values": {"surface_energy_J_per_m2": 1.13, "work_function_eV": 4.35, "tensile_surface_stress_averaged_over_directions_N_per_m": 2.6, "outer_atoms_move_out_from_slab_middle_A": {"Ge": 0.14}}, "ground_state": {"method": "r²SCAN", "program": "dft", "energy_above_hull_meV_per_atom": 35, "magnetic_order": "none"}, "run_times": {"this_property": ["The learned potential PET-OMat, first guess at the structure, which DFT may not use (8 atoms): 12 s on 4 vCPUs (AMD EPYC).", "The learned potential PET-OMat, screening and relaxations of candidate slabs, 3 runs (at most 112 atoms): from 23 s (1 face) to 2.6 min (14 faces) on 16 vCPUs, summing to 3.5 min.", "r²SCAN relaxation in a fixed cell (40 atoms, 32 k-points, cell with vacuum, 5 steps): 4 s on one H100 GPU.", "r²SCAN single point (40 atoms, 66 k-points, cell with vacuum): 4 s on one H100 GPU.", "r²SCAN single point (8 atoms, 1,782 k-points): 38 s on 4 vCPUs (Intel Xeon 6975P-C).", "r²SCAN relaxation in a fixed cell, 3 runs (cell with vacuum, 5 steps): from 27 s to 35 s (both of those: 16 atoms, 80 k-points) on 16 vCPUs (Intel Xeon), summing to 97 s.", "r²SCAN single point, 4 runs: from 14 s (8 atoms, 1,650 k-points) to 43 s (24 atoms, 135 k-points, cell with vacuum) on 16 vCPUs (Intel Xeon), summing to 1.7 min.", "r²SCAN single point (8 atoms, 1,755 k-points): 31 s on 4 vCPUs (Intel Xeon 6975P-C).", "Together these used 1.9 vCPU-hours and 8 s of an H100.", "These runs were for 4 cuts of its faces together."]}}